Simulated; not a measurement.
{"formula": "Ca2Ru3O8", "space_group": "C2/m", "property": "quasiparticle band gap", "method": {"name": "G₀W₀ from r²SCAN, without phonons or spin–orbit coupling", "program": "VASP 6.6.1", "known_error": "We have no test on such magnets, and in our tests on 16 magnetic insulators of 3d metals, G₀W₀ from r²SCAN missed the measured gap, mostly an optical one, by 0.35 eV on average and by 1.1 at worst, and was usually too narrow."}, "notes": ["VASP gives the quasiparticle levels, in the ground state's magnetic order, and our own scripts extrapolate them in k-points and basis and interpolate them between k-points.", "The remaining notes are on the crystal's structure and ground state.", "r²SCAN can choose the wrong magnetic order, or give one to a crystal that really has none."], "caution": "The crystal's structure or ground state is in some doubt; see the notes after the results.", "structure": {"cell": {"a": 11.111, "b": 6.291, "c": 5.068, "beta": 110.21}, "sites": [["Ca", "4i", 0.2776, 0, 0.8402], ["Ru", "2a", 0, 0, 0], ["Ru", "4h", 0, 0.258, 0.5], ["O", "4i", 0.0982, 0, 0.4168], ["O", "4i", 0.4014, 0, 0.5588], ["O", "8j", 0.1086, 0.2183, 0.9]], "relaxed_in": "r²SCAN", "starting_structure": "a calculated one from the Open Quantum Materials Database"}, "values": {"band_gap_eV": null, "numerical_error_eV": 0.85}, "ground_state": {"method": "r²SCAN", "program": "our DFT code", "energy_above_hull_meV_per_atom": 35, "band_gap_eV": 0.37, "magnetic_order": "antiferromagnetic"}, "notes_on_the_results": {"notes": ["The gap is roughly 0.8 eV, but its numerical error is too large for it to be given as a value.", "By their charge within the atoms' spheres, the states at the top are 67% Ru d and 20% O p, and those at the bottom 68% Ru d and 14% O p. In these runs r²SCAN's own gap is 0.38 eV. The electrons' permittivity ε∞, in the RPA on r²SCAN's orbitals, is 6.8 on the finest mesh. The quasiparticles' weights Z are 0.65 at the top and 0.67 at the bottom.", "Convergence: meshes of 8 and 12 k-points, with the screening and the empty bands cut off at 100 eV, put the two edge states 0.81 eV apart. Extrapolating the mesh changes that by −0.02 eV, and extrapolating the basis by +0.05 eV. These steps are numerical, and only their sum is G₀W₀'s gap. The basis's effect was found by G₀W₀ from r²SCAN+U on a coarse mesh, in the chemical cell with parallel spins, with cutoffs of up to 340 eV, and carried to these states by a fit on their orbitals. The gap's numerical error is about ±0.85 eV, mostly from the basis.", "The basis's effect was found from orbitals whose gap on the coarse mesh is 2.4 eV, far from r²SCAN's. In our tests on three fluorides of Cu and Cr with such a difference, that effect was wrong by up to 0.6 eV, in either direction. The numerical error allows only 0.15 eV for this. Spin–orbit coupling on Ru could move the gap by tenths of an eV or more, either way.", "The remaining notes are on the crystal's structure and ground state.", "The crystal's relaxation began in space group P1 with 13 atoms in the primitive cell, and ended within 0.03 Å of the higher symmetry of space group C2/m.", "Without a U, the gap in r²SCAN of a compound with moments on an open d shell can be several times too narrow.", "The ground state leaves out spin–orbit coupling, which is strong on Ru, and can change or remove the moments, and with them the order and any gap."]}, "run_times": {"this_property": ["Our DFT code, r²SCAN single point with band energies (26 atoms, 140 k-points, bands at 5 k-points, spin-polarised): 30 s on 16 vCPUs (AMD EPYC)."]}}